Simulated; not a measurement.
{"formula": "K2SrP4O12", "space_group": "I-4", "property": "infrared spectrum", "method": {"name": "r²SCAN, from the harmonic vibrations at Γ and the Born charges", "program": "dft", "known_error": "In our tests of r²SCAN on 200 measured infrared and Raman lines of 41 crystals, half of the frequencies were within 1.6% and nine in ten within 7%, soft ones worst, but no intensity was compared with a measurement."}, "notes": ["By symmetry, the optical modes are 13A, seen in Raman spectra alone; and 13B + 14E, seen in both Raman and infrared spectra.", "Only a few kinds of bond are examined in naming a mode's motion, so it may also stretch others.", "The lines are at their harmonic, transverse frequencies. Stability away from Γ wasn't calculated. Intensities are areas, averaged over directions and for a mole of the formula as it's written. A relative one has the largest as 100, and is null where symmetry forbids the line. Brackets give the direction of the field that is absorbed. Only the main shares of the kinetic energy are given.", "The remaining notes are on the crystal's structure and ground state.", "The gap in r²SCAN is typically 20 to 30% too narrow, by our tests."], "structure": {"cell": {"a": 7.441, "c": 10.166}, "sites": [["K", "4e", 0, 0, 0.1738], ["Sr", "2c", 0, 0.5, 0.25], ["P", "8g", 0.1585, 0.2193, 0.5338], ["O", "8g", 0.0535, 0.8045, 0.565], ["O", "8g", 0.1135, 0.6926, 0.0416], ["O", "8g", 0.1888, 0.752, 0.337]], "relaxed_in": "r²SCAN", "starting_structure": "a measured one from the Crystallography Open Database"}, "values": {"infrared_active_lines": 27, "strongest_line_cm-1": 950, "its_intensity_km_per_mol": 3481, "total_intensity_km_per_mol": 10693, "highest_polar_longitudinal_frequency_cm-1": 1329, "lines": [{"frequency_cm-1": 67, "symmetry": "E (⊥ c)", "relative_intensity": 1, "raman_active": true, "kinetic_energy": "K 86%"}, {"frequency_cm-1": 99, "symmetry": "A", "relative_intensity": null, "raman_active": true, "kinetic_energy": "O 49%, K 36%, P 15%", "motion": "bends P₄O₁₂ groups"}, {"frequency_cm-1": 100, "symmetry": "B (∥ c)", "relative_intensity": 0, "raman_active": true, "kinetic_energy": "K 64%, Sr 27%"}, {"frequency_cm-1": 127, "symmetry": "E (⊥ c)", "relative_intensity": 2, "raman_active": true, "kinetic_energy": "O 46%, K 20%, Sr 19%"}, {"frequency_cm-1": 130, "symmetry": "B (∥ c)", "relative_intensity": 3, "raman_active": true, "kinetic_energy": "O 45%, Sr 23%, P 18%"}, {"frequency_cm-1": 131, "symmetry": "A", "relative_intensity": null, "raman_active": true, "kinetic_energy": "O 54%, P 28%, K 18%", "motion": "turns P₄O₁₂ groups"}, {"frequency_cm-1": 137, "symmetry": "E (⊥ c)", "relative_intensity": 5, "raman_active": true, "kinetic_energy": "K 51%, O 29%"}, {"frequency_cm-1": 153, "symmetry": "A", "relative_intensity": null, "raman_active": true, "kinetic_energy": "O 48%, K 46%"}, {"frequency_cm-1": 155, "symmetry": "E (⊥ c)", "relative_intensity": 2, "raman_active": true, "kinetic_energy": "O 74%, K 15%", "motion": "bends P₄O₁₂ groups"}, {"frequency_cm-1": 155, "symmetry": "B (∥ c)", "relative_intensity": 0, "raman_active": true, "kinetic_energy": "O 87%", "motion": "bends P₄O₁₂ groups"}, {"frequency_cm-1": 168, "symmetry": "B (∥ c)", "relative_intensity": 5, "raman_active": true, "kinetic_energy": "O 67%, Sr 23%", "motion": "bends P₄O₁₂ groups"}, {"frequency_cm-1": 181, "symmetry": "E (⊥ c)", "relative_intensity": 3, "raman_active": true, "kinetic_energy": "Sr 46%, O 36%"}, {"frequency_cm-1": 197, "symmetry": "B (∥ c)", "relative_intensity": 0, "raman_active": true, "kinetic_energy": "O 72%, P 24%", "motion": "bends P₄O₁₂ groups"}, {"frequency_cm-1": 197, "symmetry": "A", "relative_intensity": null, "raman_active": true, "kinetic_energy": "O 88%", "motion": "bends P₄O₁₂ groups"}, {"frequency_cm-1": 289, "symmetry": "E (⊥ c)", "relative_intensity": 0, "raman_active": true, "kinetic_energy": "O 95%", "motion": "bends P₄O₁₂ groups"}, {"frequency_cm-1": 313, "symmetry": "B (∥ c)", "relative_intensity": 0, "raman_active": true, "kinetic_energy": "O 97%", "motion": "bends P₄O₁₂ groups"}, {"frequency_cm-1": 335, "symmetry": "A", "relative_intensity": null, "raman_active": true, "kinetic_energy": "O 90%", "motion": "bends P₄O₁₂ groups"}, {"frequency_cm-1": 346, "symmetry": "E (⊥ c)", "relative_intensity": 0, "raman_active": true, "kinetic_energy": "O 89%", "motion": "bends P₄O₁₂ groups"}, {"frequency_cm-1": 365, "symmetry": "B (∥ c)", "relative_intensity": 0, "raman_active": true, "kinetic_energy": "O 85%", "motion": "bends P₄O₁₂ groups"}, {"frequency_cm-1": 367, "symmetry": "A", "relative_intensity": null, "raman_active": true, "kinetic_energy": "O 68%, P 31%", "motion": "bends P₄O₁₂ groups"}, {"frequency_cm-1": 403, "symmetry": "E (⊥ c)", "relative_intensity": 1, "raman_active": true, "kinetic_energy": "O 82%, P 16%", "motion": "bends P₄O₁₂ groups"}, {"frequency_cm-1": 440, "symmetry": "A", "relative_intensity": null, "raman_active": true, "kinetic_energy": "O 69%, P 31%", "motion": "bends P₄O₁₂ groups"}, {"frequency_cm-1": 484, "symmetry": "A", "relative_intensity": null, "raman_active": true, "kinetic_energy": "O 69%, P 31%", "motion": "bends P₄O₁₂ groups"}, {"frequency_cm-1": 497, "symmetry": "B (∥ c)", "relative_intensity": 1, "raman_active": true, "kinetic_energy": "O 69%, P 31%", "motion": "bends P₄O₁₂ groups"}, {"frequency_cm-1": 508, "symmetry": "E (⊥ c)", "relative_intensity": 41, "raman_active": true, "kinetic_energy": "O 70%, P 30%", "motion": "bends P₄O₁₂ groups"}, {"frequency_cm-1": 554, "symmetry": "E (⊥ c)", "relative_intensity": 4, "raman_active": true, "kinetic_energy": "O 70%, P 29%", "motion": "bends P₄O₁₂ groups"}, {"frequency_cm-1": 579, "symmetry": "A", "relative_intensity": null, "raman_active": true, "kinetic_energy": "O 97%", "motion": "bends P₄O₁₂ groups"}, {"frequency_cm-1": 591, "symmetry": "B (∥ c)", "relative_intensity": 0, "raman_active": true, "kinetic_energy": "O 74%, P 26%", "motion": "bends P₄O₁₂ groups"}, {"frequency_cm-1": 658, "symmetry": "A", "relative_intensity": null, "raman_active": true, "kinetic_energy": "O 55%, P 45%", "motion": "stretches P–O symmetrically"}, {"frequency_cm-1": 711, "symmetry": "E (⊥ c)", "relative_intensity": 11, "raman_active": true, "kinetic_energy": "P 51%, O 49%", "motion": "stretches P–O"}, {"frequency_cm-1": 799, "symmetry": "B (∥ c)", "relative_intensity": 9, "raman_active": true, "kinetic_energy": "P 63%, O 37%", "motion": "stretches P–O"}, {"frequency_cm-1": 861, "symmetry": "A", "relative_intensity": null, "raman_active": true, "kinetic_energy": "O 89%", "motion": "stretches P–O antisymmetrically"}, {"frequency_cm-1": 950, "symmetry": "E (⊥ c)", "relative_intensity": 100, "raman_active": true, "kinetic_energy": "O 83%, P 17%", "motion": "stretches P–O"}, {"frequency_cm-1": 990, "symmetry": "B (∥ c)", "relative_intensity": 5, "raman_active": true, "kinetic_energy": "O 88%", "motion": "stretches P–O"}, {"frequency_cm-1": 1076, "symmetry": "B (∥ c)", "relative_intensity": 7, "raman_active": true, "kinetic_energy": "O 80%, P 20%", "motion": "stretches P–O symmetrically"}, {"frequency_cm-1": 1109, "symmetry": "E (⊥ c)", "relative_intensity": 20, "raman_active": true, "kinetic_energy": "O 76%, P 24%", "motion": "stretches P–O symmetrically"}, {"frequency_cm-1": 1158, "symmetry": "A", "relative_intensity": null, "raman_active": true, "kinetic_energy": "O 70%, P 30%", "motion": "stretches P–O symmetrically"}, {"frequency_cm-1": 1256, "symmetry": "A", "relative_intensity": null, "raman_active": true, "kinetic_energy": "O 54%, P 46%", "motion": "stretches P–O antisymmetrically"}, {"frequency_cm-1": 1271, "symmetry": "E (⊥ c)", "relative_intensity": 32, "raman_active": true, "kinetic_energy": "O 54%, P 46%", "motion": "stretches P–O antisymmetrically"}, {"frequency_cm-1": 1272, "symmetry": "B (∥ c)", "relative_intensity": 50, "raman_active": true, "kinetic_energy": "O 53%, P 47%", "motion": "stretches P–O antisymmetrically"}]}, "ground_state": {"method": "r²SCAN", "program": "dft", "energy_above_hull_meV_per_atom": 0, "magnetic_order": "none"}, "notes_on_the_results": {"notes": ["The Born charges, as means over directions and each element's atoms, are 1.22 for K, 2.56 for Sr, 3.31 for P and −1.52 for O. A line's dipole needn't follow from the mean Born charges, since their principal values run from −2.89 to −0.93 for O."]}, "run_times": {"this_property": ["r²SCAN DFPT Γ-point phonons, permittivity and Born charges with their ground state (19 atoms, 45 k-points, further k-points of its own for the field's response): 44 s on 16 vCPUs (AMD EPYC)."]}}